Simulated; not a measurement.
{"formula": "NiRh2Pt5", "space_group": "Fmmm", "property": "magnetocrystalline anisotropy and orbital moments", "method": {"name": "r²SCAN with spin–orbit coupling, in the projected form, by second variation, summed by tetrahedra, without the spins' canting", "program": "dft", "known_error": "On 20 ferromagnetic metals in our tests, given their measured structures and orders, it had the measured easy direction for 16 and the anisotropy constant within a factor of two for 10, but another order can reverse its sign. r²SCAN has no unique form for spins that can tilt. On 60 random magnets with small cells, in the DFT code but with smearing, older PAW data and coarser k-meshes, the spin–orbit part in its multicollinear form, which we trust less, differed from the projected form's by a median of 21%, and had the other sign for 6."}, "notes": ["The anisotropy field is 2K/M, the magnetic hardness is √(K/μ₀M²), and the bound on the energy product is for a coercivity as large as that field.", "With so heavy an element, second variation can be a third off a self-consistent result.", "The anisotropy is for 0 K, and includes the dipolar energy. We haven't tested the orbital moments against measurements.", "An element's sites are numbered as they come in the structure.", "The remaining notes are on the crystal's structure and ground state.", "The magnetic orders were compared without spin–orbit coupling, which is strong on Rh, and can change which is lowest.", "r²SCAN can give a metal moments that are too large, or that the real one lacks, and can choose the wrong order."], "values": {"anisotropy_constant_MJ_per_m3": 2.34, "anisotropy_energy_meV_per_magnetic_atom": 0.57, "easy_axis": "b", "hard_axis": "c", "direction_is_clear_of_the_k_point_error": true, "anisotropy_field_T": 11, "magnetic_hardness_parameter": 3.34, "bound_on_the_energy_product_kJ_per_m3": 53, "spin_magnetisation_T": 0.51, "orbital_moments_μB": {"spins along b": {"Ni": 0.02, "Rh": 0.062, "Pt1": 0.098, "Pt2": 0.081}, "spins along a": {"Ni": 0.036, "Rh": 0.031, "Pt1": 0.067, "Pt2": 0.096}}}, "structure": {"cell": {"a": 5.457, "b": 7.785, "c": 10.944}, "sites": [["Ni", "4a", 0, 0, 0], ["Rh", "8i", 0, 0, 0.2494], ["Pt", "4b", 0, 0, 0.5], ["Pt", "16j", 0.25, 0.25, 0.1248]], "relaxed_in": "r²SCAN", "starting_structure": "a calculated one from the Alexandria database"}, "ground_state": {"method": "r²SCAN", "program": "dft", "energy_above_hull_meV_per_atom": 16, "magnetic_order": "ferromagnetic"}, "notes_on_the_results": {"notes": ["Spin–orbit coupling is added to the collinear state by second variation. In r²SCAN the spin moments within atomic spheres are Ni 1.14, Rh 1.09, Pt1 0.33, Pt2 0.42 μB. The magnetic atoms are taken to be those of Ni and Rh.", "The easiest direction is b. Spins along a cost 0.57 meV per magnetic atom more, and along c, the hardest, 1.10. The barrier between the first two is K = 2.34 MJ/m³, to within about 0.24 from the k-points and how they are summed.", "In meV per magnetic atom, the energy along a less that along b is made of +0.60 from spin–orbit coupling in second variation with smearing, −0.03 from removing the smearing and +0.00 from the dipolar fields between the atoms (without a sample's shape). Half the change in each element's spin–orbit energy is Ni −0.09, Rh −0.10, Pt +0.87. That splits what two elements cause together equally between them, and would add up to the first part if second order were exact.", "Orbital moments are means over a site's atoms, projected on orthogonalised (Löwdin) atomic orbitals, in second variation, and positive where parallel to the atom's spin.", "The dipolar part is summed over the spin density of the run without spin–orbit coupling. It leaves out each atom's field on itself, taking an atom to be all the points that lie nearest to it.", "In its projected form, r²SCAN sees the spin density only along the direction that is being tested, so a tilt of the spins away from that direction has no exchange field. Symmetry lets the spins cant when they lie along some of these directions. The projected form leaves out the energy of that canting, which can exceed the whole anisotropy, and reverse its sign.", "The finest k-mesh has 13,824 points. The directions' energies are summed on it by tetrahedra, which have no smearing but converge more slowly with the k-mesh. The density, the spin and orbital moments and the elements' shares have a Gaussian smearing of 0.1 eV. The PAW data and the cutoff, of 627 eV, are the defaults of the DFT code."]}, "run_times": {"this_property": ["r²SCAN single point (8 atoms, 8×8×8 k-mesh, spin-polarised): 51 s on 8 vCPUs (Intel Xeon).", "NumPy and SciPy, dipolar sum over the spin density: 4 s on 8 vCPUs (Intel Xeon).", "r²SCAN single point with force-theorem magnetic anisotropy, continued from the converged state, 2 runs (8 atoms, 8×8×8 k-mesh, spin-polarised): 6.6 min (16×16×16 k-mesh for the non-self-consistent bands) and 16 min (24×24×24 k-mesh for the non-self-consistent bands) on 8 vCPUs (Intel Xeon).", "Together these used 3.1 vCPU-hours."]}}